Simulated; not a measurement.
{"formula": "MgTaIrZn", "space_group": "F-43m", "property": "effective masses", "method": {"name": "r²SCAN without spin–orbit coupling or phonons, as the bare bands' conductivity masses, averaged over each edge's carriers at 300 K", "program": "The DFT code and BoltzTraP2 26.3.1", "known_error": "Our tests don't cover masses that fail their checks, or that are from a gap under 0.1 eV."}, "notes": ["Carrier masses, by BoltzTraP2 on the DFT code's bands in r²SCAN without spin–orbit coupling, whose gap is 0.09 eV. They are averaged over the carriers in all of a band edge's valleys at 300 K, with one relaxation time. The figures in these notes are only a guide, and aren't given as values.", "The remaining notes are on the crystal's structure and ground state.", "In an intermetallic compound, boride, carbide or silicide of a transition metal, the gap in r²SCAN can be too wide as well as too narrow."], "caution": "Some of these results are doubtful; see the notes after them.", "structure": {"cell": {"a": 6.286}, "sites": [["Mg", "4a", 0, 0, 0], ["Ta", "4b", 0.5, 0.5, 0.5], ["Ir", "4c", 0.25, 0.25, 0.25], ["Zn", "4d", 0.75, 0.75, 0.75]], "relaxed_in": "r²SCAN", "starting_structure": "a calculated one from the Open Quantum Materials Database"}, "values": {"electron_mass_mₑ": null, "hole_mass_mₑ": null}, "ground_state": {"method": "r²SCAN", "program": "dft", "energy_above_hull_meV_per_atom": 98, "magnetic_order": "none"}, "notes_on_the_results": {"notes": ["Electrons, whose edge lies at X: 0.55 mₑ in all directions. Their density-of-states mass, with all bands and valleys, is 1.15 mₑ. At the edge's own wavevector, the next band lies 0.47 eV higher. Among the states within 0.1 eV of the edge, that vertical distance falls to about 0.45 eV.", "Holes, whose edge lies at L: 0.74 mₑ in all directions. Their density-of-states mass, with all bands and valleys, is 3.07 mₑ. Two bands meet at the edge, to within 5 meV.", "With a gap under 0.1 eV the masses are unsure, since a slight error in the levels could close it, or change a light mass greatly."]}, "run_times": {"this_property": ["r²SCAN single point with band energies, 6 runs (4 atoms, 7×7×7 k-mesh): from 6 s (bands at 35 k-points) to 14 s (bands at 320 k-points) on 4 vCPUs (Intel Xeon), summing to 62 s.", "BoltzTraP2, band interpolation and Boltzmann transport (4 atoms, 4 bands, 412 irreducible k-points): 22 s on 4 vCPUs (Intel Xeon).", "Together these used 5.6 vCPU-minutes."]}}